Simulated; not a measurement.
{"formula": "Sc3Rh4Cu", "space_group": "R-3m", "property": "surface energy and work function", "of": {"face": "(1 0 -1 1)", "termination": "half a plane of Cu, with Rh at 0.47 Å beneath it as cut"}, "method": {"name": "r²SCAN on a slab", "program": "dft", "known_error": "In our r²SCAN tests, work functions were 0.2 eV too low on average and up to 0.7 (37 faces of 16 crystals), and five elements' mean surface energies within 21% of measurement; compounds' are untested."}, "notes": ["The surface stress is rough: in our test on one face of a metal, it went from 0.8 to 1.9 N/m with the mesh and the thickness.", "The cut leaves half of one plane on each side, and a face that ends in a whole plane can have very different values.", "The cut breaks 24.5 Sc–Rh (2.66 to 2.77 Å), 12.3 Rh–Cu (2.70 to 2.73 Å), 12.3 Rh–Rh (3.10 to 3.16 Å), 9.2 Sc–Cu (3.05 Å) and 6.1 Sc–Sc (3.23 Å) bonds per nm², for the two new faces together.", "The slab is bare and stoichiometric. A learned potential (PET-OMat) chose its cut and starting positions, from which r²SCAN relaxed it. A reconstruction may have been missed, and no other thickness was tried."], "values": {"surface_energy_J_per_m2": 2.01, "work_function_eV": 3.99, "tensile_surface_stress_averaged_over_directions_N_per_m": 1.7, "outer_atoms_move_out_from_slab_middle_A": {"Cu": -0.25}}, "structure": {"cell": {"a": 4.437, "c": 21.723}, "sites": [["Sc", "3a", 0, 0, 0], ["Sc", "6c", 0, 0, 0.2427], ["Rh", "6c", 0, 0, 0.1231], ["Rh", "6c", 0, 0, 0.3758], ["Cu", "3b", 0, 0, 0.5]], "relaxed_in": "r²SCAN", "starting_structure": "a calculated one from the Alexandria database", "slab": {"atoms": 48, "thickness_A": 11.4, "surface_cell": {"a": 7.68, "b": 8.87, "gamma": 73.2}}}, "ground_state": {"method": "r²SCAN", "program": "dft", "energy_above_hull_meV_per_atom": 0, "magnetic_order": "none"}, "notes_on_the_results": {"notes": ["Another cut of this face gives 2.03 J/m², as the mean of its two sides."]}, "run_times": {"this_property": ["The learned potential PET-OMat, first guess at the structure, which DFT may not use (8 atoms): 15 s on 4 vCPUs (AMD EPYC).", "The learned potential PET-OMat, screening and relaxations of candidate slabs, 3 runs (at most 112 atoms): from 37 s (1 face) to 2.2 min (14 faces) on 16 vCPUs, summing to 3.5 min.", "r²SCAN relaxation in a fixed cell, 6 runs (cell with vacuum): from 29 s (16 atoms, 81 k-points, 5 steps) to 2.5 min (32 atoms, 45 k-points, 5 steps) on 16 vCPUs, summing to 7.6 min.", "r²SCAN single point, 10 runs: from 26 s (16 atoms, 169 k-points, cell with vacuum) to 3.9 min (48 atoms, 56 k-points, cell with vacuum) on 16 vCPUs, summing to 15 min.", "r²SCAN single point (8 atoms, 1,521 k-points): 97 s on 4 vCPUs (Intel Xeon).", "Together these used 7.1 vCPU-hours.", "These runs were for 6 cuts of its faces together."]}}